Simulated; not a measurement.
{"formula": "Li2SrGeS4", "space_group": "I-42m", "property": "point defect", "of": {"defect": "Co on Li's site"}, "method": {"name": "DD-RSH-CAM supercell at one k-point, with the atoms held where r²SCAN left them after a search in PBEsol, and corrected for its size", "program": "VASP 6.6.1, with our DFT code for the band gap and the permittivities, and pydefect 0.10.1 for the correction", "known_error": "Only four levels of V to Ni in semiconductors were checked, which were 0.5 eV from measured ones on average and up to 1.2."}, "notes": ["Charges from +4 to −2 were calculated, in a supercell of 48 atoms whose images lie 10.2 Å apart. There, at one mean-value k-point, away from Γ, VASP relaxed 38 defect structures with PBEsol, and then, with r²SCAN, the best at each charge that the defect held. A relaxation stops, often at its first step in the second functional, once it is predicted to gain under 4 meV more in the first or 8 meV in the second, and that gain is counted. One that runs out of steps may have up to 50 meV left. The size correction (after Kumagai and Oba) uses a static permittivity of 8.7 to 9.9 by axis.", "VASP then ran DD-RSH-CAM on six of the defect's structures and on the perfect cell, with the atoms held. Those are the states that were stable in r²SCAN or might become so, with any other spin that lay lowest in PBEsol but that neither of the two could hold, and the hybrid hasn't tested any other charge. The valence-band top is the perfect cell's highest level, moved by r²SCAN's step from its k-point to the true top, and the gap of 4.1 eV is DD-RSH-CAM's by our DFT code. DD-RSH-CAM's share of exact exchange falls from 100% at short range to 22% at long range, which is the inverse of the crystal's electronic permittivity, and is half way between at 0.4 Å.", "Only the nearest neighbours are listed, so longer bonds may be left out.", "The remaining notes are on the crystal's structure and ground state.", "The gap in r²SCAN is typically 20 to 30% too narrow, by our tests."], "caution": "Some of these results are doubtful; see the notes after them.", "values": {"host_band_gap_eV": 4.13, "stable_charges": [1, 0, -2], "transition_levels": [{"charges": "+1/0", "above_valence_band_eV": 3.66, "below_conduction_band_eV": 0.47}, {"charges": "0/-2", "above_valence_band_eV": 4.11, "below_conduction_band_eV": 0.02}]}, "structure": {"cell": {"a": 6.56, "c": 7.822}, "sites": [["Li", "4d", 0, 0.5, 0.25], ["Sr", "2a", 0, 0, 0], ["Ge", "2b", 0, 0, 0.5], ["S", "8i", 0.1959, 0.1959, 0.3379]], "relaxed_in": "r²SCAN", "starting_structure": "a measured one from the Crystallography Open Database"}, "ground_state": {"method": "r²SCAN", "program": "our DFT code", "energy_above_hull_meV_per_atom": 0, "magnetic_order": "none"}, "notes_on_the_results": {"notes": ["As the Fermi level rises through the gap, the defect's charge goes from +1 to 0, then −2. (+1/0) lies 3.66 eV above the valence-band top and 0.47 eV below the conduction-band bottom. (0/−2) lies 4.11 eV above the valence-band top and 0.02 eV below the conduction-band bottom. It takes more than one electron at once (negative U), and there the charge −1 lies 0.43 eV higher.", "Counting from the valence-band top, the study from r²SCAN's energies, in HSE06's gap of 3.2 eV, has (+2/+1) at 0.05 eV; (+1/0) at 1.83 eV. That puts (+2/+1) 3.20 eV and (+1/0) 1.41 eV below HSE06's conduction-band bottom.", "At a charge of +1, with three unpaired electrons and 97% of the atoms' spin on one Co, it has 4 S at 2.32 Å, where Li had 4 S at 2.47 Å. At a charge of 0, with two unpaired electrons and 99% of the atoms' spin on one Co, it has 4 S at 2.37 Å, where Li had 4 S at 2.47 Å. At a charge of −2, with two unpaired electrons and 98% of the atoms' spin on one Co, it has 4 S at 2.28 to 2.40 Å, where Li had 4 S at 2.47 Å.", "In DD-RSH-CAM some of the charge is in a band at a charge of +4, so that state is left out.", "At a charge of +1, DD-RSH-CAM leaves a force of 0.7 eV/Å, net of any in the perfect cell, on an atom, so that state might gain up to some tenths of an eV by relaxing.", "Where Co has a partly filled d or f shell, its levels are less sure, since its structures and spins come from semilocal functionals, and a hybrid too can misplace such a shell. That near the conduction-band bottom, and at so high a charge, (0/−2) may not lie in the gap at all, given the error of the correction for the cell's size."]}, "run_times": {"this_property": ["Our DFT code, r²SCAN DFPT permittivity and Born charges with their ground state (8 atoms, 5×5×5 k-mesh, further k-points of its own for the field's response): 10 s on 16 vCPUs (AMD EPYC).", "Our DFT code, RPA@r²SCAN dielectric matrix at one q-point with its ground state (8 atoms, 4 k-points, 702 empty bands, 150 eV screening cutoff): 6 s on 16 vCPUs (AMD EPYC).", "Our DFT code, DD-RSH-CAM single point (8 atoms, 75 k-points): 14 s on 16 vCPUs (AMD EPYC).", "Our DFT code, DD-RSH-CAM's screened stand-in single point with band energies (8 atoms, 75 k-points, bands at 3 k-points): 24 s on 16 vCPUs (AMD EPYC).", "Our DFT code, r²SCAN single point (8 atoms, 75 k-points): 6 s on 4 vCPUs (Intel Xeon).", "Our DFT code, HSE06 single point with band energies (8 atoms, 75 k-points, bands at 3 k-points): 24 s on 16 vCPUs (AMD EPYC).", "Our DFT code, r²SCAN single point with band energies (8 atoms, 5×5×5 k-mesh, bands at 4 k-points): 5 s on 4 vCPUs (Intel Xeon).", "Our DFT code, r²SCAN DFPT Γ-point phonons, permittivity and Born charges with their ground state (8 atoms, 5×5×5 k-mesh, further k-points of its own for the field's response): 18 s on 16 vCPUs (AMD EPYC).", "pydefect, finite-size charge corrections, 46 runs: 1 to 4 s each on 4 vCPUs, summing to 94 s.", "Its runs, timed or not, include those on the perfect crystal, and the semilocal search for the defect's structures."]}}